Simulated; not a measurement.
{"formula": "K2NpSnSe4", "space_group": "P2/m", "property": "orbital make-up of the electronic states", "method": {"name": "r²SCAN+rVV10, with Löwdin's projections of the states", "program": "our DFT code", "known_error": "In our tests on 61 crystals, our DFT code and VASP agreed within 0.05 eV on a centre and 1 point on a share nine times in ten, but another choice of orbitals often changes a share by 10 to 60% of itself, and typically moves a centre by 0.1 eV, or by 0.3 for an early metal's d and 0.7 for a metal's p."}, "notes": ["Our DFT code projects the states on free atoms' orbitals, made orthogonal by Löwdin's method, and our own script averages over energy, so counts and shares are approximate.", "A shell's centre is the mean energy of the middle 80% of its filled states, over all its element's atoms, and its marks are the means around their 10% and 90% points. Its count includes its share of the bonds, so a formally empty shell has one too.", "Energies are from the valence-band top, and states are counted down to −12 eV, or −17 for K 3p, Np 6d, Sn 5s, Sn 5p and Se 4p. A shell may have gaps between its marks, so its centre is a mean and needn't be a level. Weight in a distant band can pull a mark far out, and the centre too.", "In reality the 5f states of Np are much changed by spin–orbit coupling and by correlation, which are left out, so their figures are only a rough guide.", "The shares of the highest filled and the lowest empty state are means over any states that are degenerate with them. Those within 0.3 eV can differ, since a flatter band nearby can outweigh that state.", "The rest of the states lies in shells that aren't named, such as most elements' outer s, or in no orbital, as between the atoms. Most metals' empty p shells aren't projected on, so their neighbours' counts and shares take in part of that weight.", "The d shell of Np is wide enough to take in part of the neighbours' states, so its weight in the filled states can be too high.", "These states are calculated without spin–orbit coupling, which would split Se 4p and Sn 5p.", "The remaining notes are on the crystal's structure and ground state.", "A partly filled 5f shell has several states in r²SCAN, and a calculation can end in one that is up to 0.1 eV per atom above the lowest, with another gap and another ranking of the magnetic orders.", "The ground state's moments on neptunium are the spins alone, without the orbital moments that spin–orbit coupling brings. The real moments on neptunium, and their order, may be quite different, or they may vanish.", "r²SCAN puts the filled 5f levels of neptunium too high and the empty ones too low, so the real gap may be much wider than r²SCAN's.", "r²SCAN+rVV10 can choose the wrong magnetic order, or give one to a crystal that really has none."], "structure": {"cell": {"a": 7.511, "b": 4.262, "c": 7.798, "beta": 107.71}, "sites": [["K", "1a", 0, 0, 0], ["K", "1e", 0.5, 0.5, 0], ["Np", "1f", 0, 0.5, 0.5], ["Sn", "1g", 0.5, 0, 0.5], ["Se", "2m", 0.2249, 0, 0.7065], ["Se", "2n", 0.2458, 0.5, 0.2926]], "relaxed_in": "r²SCAN+rVV10", "starting_structure": "a calculated one from the Alexandria database"}, "values": {"filled_shells": {"K 3p": {"electrons_per_atom": 6.0, "centre_eV": -14.1, "lower_mark_eV": -14.4, "upper_mark_eV": -13.7}, "Np 6d": {"electrons_per_atom": 2.3, "centre_eV": null, "lower_mark_eV": null, "upper_mark_eV": -1.3}, "Np 5f": {"electrons_per_atom": 3.9, "centre_eV": -1.35, "lower_mark_eV": -2.3, "upper_mark_eV": -0.7}, "Sn 5s": {"electrons_per_atom": 1.9, "centre_eV": -5.36, "lower_mark_eV": -8.2, "upper_mark_eV": -0.4}, "Sn 5p": {"electrons_per_atom": 1.7, "centre_eV": null, "lower_mark_eV": null, "upper_mark_eV": -2.1}, "Se 4p": {"electrons_per_atom": 4.7, "centre_eV": -2.46, "lower_mark_eV": -4.0, "upper_mark_eV": -1.3}}, "shares_within_0.3_eV_of_the_valence_band_top_percent": {"Se 4p": 47, "Sn 5s": 22, "Np 5f": 22, "Np 6d": 6, "Sn 5p": 1, "the rest": 4}, "shares_within_0.3_eV_of_the_conduction_band_bottom_percent": {"Np 5f": 78, "Se 4p": 15, "Np 6d": 2, "Sn 5s": 2, "the rest": 3}, "shares_of_the_highest_filled_state_percent": {"Se 4p": 49, "Np 5f": 25, "Sn 5s": 21, "the rest": 4}, "shares_of_the_lowest_empty_state_percent": {"Np 5f": 78, "Se 4p": 12, "Np 6d": 4, "Sn 5s": 3, "Sn 5p": 1, "the rest": 2}}, "ground_state": {"method": "r²SCAN+rVV10", "program": "our DFT code", "energy_above_hull_meV_per_atom": 13, "magnetic_order": "antiferromagnetic"}, "notes_on_the_results": {"notes": ["Part of Np 6d lies far down, among the s bands, which pull its lower mark down to −12.6 eV, and can pull its centre too, which comes out at −4.18 eV, so neither is given as a value.", "Part of Sn 5p lies far down, among the s bands, which pull its lower mark down to −11.9 eV, and can pull its centre too, which comes out at −4.07 eV, so neither is given as a value.", "The highest energy at which K 3p holds most of the states is −13.77 eV, and the next band begins 0.40 eV above that."]}, "run_times": {"this_property": ["Our DFT code, r²SCAN+rVV10 single point with density of states (16 atoms, 84 k-points, 416-point k-mesh for the density of states, spin-polarised): 4.5 min on 16 vCPUs (Intel Xeon)."]}}